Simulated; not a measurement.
{"material": "amorphous As₂₉Ge₂₂Sb₁₀Te₃₉", "nominal_atomic_percent": {"As": 29.0, "Ge": 22.0, "Sb": 10.0, "Te": 39.0}, "how_its_cells_were_made": "A learned potential (a NEP) cooled 6 melts of about 100 atoms (starting temperature 1200 K) at 0.7 K/ps, under 0.3 GPa, and another, PET-MAD, annealed them. VASP, in r²SCAN+rVV10 without spin, then relaxed each glass's atoms and volume at 0 K. The melts were cooled under a load, which was chosen to bring six trial glasses near their measured densities. So fast a quench leaves more disorder than a real glass has, and the composition may really crystallise or unmix.", "cell": "Number 6 of 6. One cell's values scatter about the glass's.", "atoms_in_the_cell": {"As": 30, "Ge": 23, "Sb": 10, "Te": 40}, "structure": {"method": "A learned potential's quench, last relaxed in r²SCAN+rVV10 by our DFT code.", "cubic_cell_side_angstrom": 14.77, "positions_angstrom": {"As": [[5.93, 11.07, 8.84], [8.19, 13.81, 7.4], [13.94, 1.4, 12.81], [11.42, 13.43, 14.44], [1.4, 5.77, 2.68], [14.65, 13.91, 12.19], [11.89, 1.48, 11.4], [1.42, 3.44, 14.22], [10.37, 2.02, 13.27], [11.31, 9.46, 10.92], [7.1, 5.91, 3.99], [8.79, 3.36, 11.8], [1.65, 12.93, 9.0], [6.39, 0.65, 6.84], [13.64, 3.59, 4.94], [6.76, 0.89, 4.38], [4.94, 3.58, 12.07], [9.37, 14.51, 13.39], [8.83, 7.45, 12.78], [4.79, 13.52, 6.72], [11.0, 7.12, 11.73], [6.2, 13.36, 3.64], [14.36, 7.36, 2.28], [8.42, 5.16, 13.59], [14.67, 0.16, 3.68], [9.37, 10.89, 11.58], [6.34, 4.33, 5.73], [13.01, 10.36, 12.45], [0.12, 14.67, 9.87], [0.85, 0.02, 5.98]], "Ge": [[5.87, 6.08, 7.41], [7.93, 9.95, 9.72], [9.11, 9.34, 3.75], [10.08, 6.61, 0.88], [5.94, 5.41, 13.39], [0.86, 9.46, 2.7], [13.96, 8.25, 14.69], [2.35, 5.53, 0.4], [3.97, 9.45, 9.45], [8.65, 8.34, 5.97], [3.59, 2.44, 13.84], [1.07, 2.63, 5.81], [9.93, 0.61, 6.64], [3.91, 14.02, 8.97], [1.45, 2.06, 10.13], [8.05, 12.84, 2.08], [12.79, 1.28, 4.83], [13.64, 7.86, 8.09], [4.39, 1.49, 3.99], [3.1, 14.43, 5.17], [14.63, 10.08, 10.55], [12.43, 12.77, 12.24], [7.46, 7.7, 10.75]], "Sb": [[2.72, 7.44, 6.13], [11.96, 3.64, 8.02], [7.4, 11.98, 5.62], [3.46, 9.66, 0.13], [2.69, 13.84, 0.76], [10.64, 4.2, 2.07], [8.01, 10.86, 0.21], [11.57, 5.83, 4.23], [9.16, 5.75, 5.73], [0.5, 11.22, 4.73]], "Te": [[2.27, 11.27, 10.96], [4.9, 5.58, 1.0], [8.5, 0.38, 1.02], [14.72, 7.08, 5.86], [3.08, 0.15, 12.79], [2.78, 10.07, 7.12], [1.5, 7.4, 13.56], [9.21, 2.57, 8.16], [10.51, 12.97, 10.42], [0.97, 11.03, 0.47], [3.51, 6.08, 8.51], [13.54, 10.48, 8.18], [14.45, 3.72, 2.43], [6.09, 8.51, 6.4], [5.62, 12.97, 10.64], [3.35, 8.67, 2.82], [4.68, 1.27, 1.28], [10.72, 10.43, 0.2], [7.14, 8.96, 2.11], [9.72, 9.9, 7.77], [1.44, 4.23, 11.73], [0.42, 3.61, 8.23], [12.99, 0.76, 0.35], [11.35, 8.37, 2.84], [9.81, 11.88, 4.01], [2.96, 12.28, 3.7], [7.83, 3.97, 2.41], [3.83, 1.81, 9.09], [13.48, 12.67, 3.12], [11.35, 6.58, 8.15], [10.3, 1.07, 4.09], [4.83, 12.19, 0.07], [12.2, 3.98, 10.78], [3.75, 3.68, 5.22], [5.24, 7.64, 12.12], [0.12, 7.45, 10.34], [7.63, 5.57, 9.28], [12.21, 6.22, 13.99], [12.44, 0.25, 7.29], [6.82, 1.81, 12.5]]}}, "density": {"method": "The volume that VASP's r²SCAN+rVV10 gave after the learned potential's quench.", "known_error": "It was about 4% under the measured density in 32 chalcogenide glasses and films.", "g_per_cm3": 5.28}, "thermal_conductivity": {"method": "Calculated by the harmonic theory of Allen and Feldman, in r²SCAN+rVV10 without spin, by our plane-wave PAW DFT code. That relaxed the cell's atoms again at its volume, to 0.003 eV/Å, and found its force constants by perturbation theory, at 300 eV and Γ. They were interpolated to 4×4×4 wavevectors. The long-ranged forces of the Born charges are left out in this cell, where the filled and empty levels at that k-point, which may be a defect's, lie within 0.5 eV, and the levels there are smeared by 0.05 eV. A mode's diffusivity sums its couplings to the others by the heat flux, and we gave that sum's delta function a Gaussian's standard deviation of 0.34 meV, which is four spacings of the lower half of the modes. The modes have Bose–Einstein statistics, and the structure is frozen at every temperature. Anharmonicity, the long free paths of sound waves, any electrons' heat and a film's interfaces are left out.", "known_error": "It usually reads low, and it failed its check on changes. For about 35 chalcogenide glasses and films at room temperature, it gave a median of about 0.75 of the measured value, and 0.6 to 1.15 for eight in ten. Most bulk selenides read about 0.7, as did Ge₂Sb₂Te₅, the best-measured film, while one laboratory's films and two Te-rich glasses mostly read high. It followed the changes among bulk Ge–Ga–Se glasses, but among like tellurides it did worse than assuming none. Other temperatures are unchecked, and many such glasses soften or crystallise below 600 K.", "at_300_k_w_per_m_k": 0.139, "along_x_y_and_z_at_300_k_w_per_m_k": [0.159, 0.138, 0.119], "by_temperature_w_per_m_k": {"100 K": 0.129, "150 K": 0.134, "200 K": 0.137, "250 K": 0.138, "300 K": 0.139, "400 K": 0.139, "500 K": 0.14, "600 K": 0.14}}, "run_times": ["r²SCAN+rVV10 relaxation, perturbation theory and Allen–Feldman sums in our DFT code (103 atoms): 2,787 s on 16 vCPUs (AMD EPYC)."]}